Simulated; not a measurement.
{"formula": "Zn3Al2Se6", "space_group": "R3", "property": "lattice thermal conductivity", "of": {"temperature_K": 600}, "method": {"name": "the phonons' Boltzmann equation with three-phonon, four-phonon and isotope scattering, and wave-like tunnelling between branches, on forces from r²SCAN", "program": "The DFT code, phono3py 4.13 and FourPhonon 1.3, with our own scripts for the force constants", "known_error": "In our test of r²SCAN near 300 K on 44 crystals that are bonded in three dimensions, it lay typically 13% above single crystals' measured values and 50% above polycrystals', and one in ten was off by a factor of 2."}, "notes": ["The crystal is taken as perfectly ordered, and any mixing of its elements on one kind of site, as in a solid solution, would usually lower the conductivity, and greatly if their masses differ widely.", "The conductivity is a mean over directions, for the perfect lattice as it is at 0 K, whether or not that survives to this temperature.", "The force constants were fitted to the forces in 128 randomly displaced supercells, with Born charges found by perturbation theory with r²SCAN.", "The strongest bonds set the cubic forces' share, which says little of a loosely held atom.", "The carriers' medians are weighted by the heat that each mode carries, and that of the free path needn't be the product of the other two. These medians follow whichever modes still carry the heat, so more scattering can raise them.", "Branches are counted from the lowest at each wavevector.", "The phonons' mesh has 729 wavevectors, and a listed mode's share of the heat is that of all its equivalent wavevectors together. The modes nearest Γ also stand for the longer waves that the mesh misses, so their shares, and those of the lowest frequencies, depend on the mesh. The four-phonon rates are sampled at random, so the lifetime and share of a mode that is scattered mostly that way can be far off.", "Tunnelling between branches is in the conductivity, and is left out of the shares of the heat and of the medians.", "An element's sites are numbered in the order in which the structure lists them.", "Wavevectors q are in the reciprocal axes of the conventional cell.", "The remaining notes are on the crystal's structure and ground state.", "The gap in r²SCAN is typically 20 to 30% too narrow, by our tests."], "values": {"conductivity_W_per_m_K": 3.1, "conductivity_by_axis_W_per_m_K": {"a": 3.0, "b": 3.0, "c": 3.3}, "isotopically_pure_conductivity_W_per_m_K": 3.1, "conductivity_in_100_nm_grains_W_per_m_K": 1.8, "conductivity_by_axis_within_one_100_nm_grain_W_per_m_K": {"a": 1.8, "b": 1.8, "c": 1.9}, "frequency_below_which_heat_is_carried_in_100_nm_grains_cm-1": {"50%": 43, "90%": 89}, "percent_of_heat_by_the_lowest_three_branches_in_100_nm_grains": 82, "lattice_thermal_diffusivity_mm2_per_s": 1.8, "isochoric_heat_capacity_MJ_per_m3_K": 1.7, "heat_carriers": {"median_free_path_nm": 63, "median_speed_km_per_s": 2.2, "median_lifetime_ps": 26, "percent_of_heat_capacity_that_carries_half_the_heat": 0.58}, "frequency_below_which_heat_is_carried_cm-1": {"50%": 35, "90%": 64}, "percent_of_heat_by_frequency_cm-1": {"0 to 20": 20, "20 to 30": 22, "30 to 40": 18, "40 to 50": 17, "50 to 60": 10, "60 to 70": 3, "70 to 80": 2, "80 to 90": 2, "90 to 100": 2, "over 100": 4}, "percent_of_heat_by_branch": {"1": 32, "2": 34, "3": 24, "4": 1, "5": 1, "6": 1, "7 to 33": 8}, "modes_that_carry_the_most_heat": [{"branch": 3, "at": "q = (1/9, 0, 0)", "equivalent_wavevectors": 6, "frequency_cm-1": 25, "speed_km_per_s": 3.9, "lifetime_ps": 47, "percent_of_heat": 5.7}, {"branch": 2, "at": "q = (1/9, 0, 0)", "equivalent_wavevectors": 6, "frequency_cm-1": 15, "speed_km_per_s": 2.3, "lifetime_ps": 130, "percent_of_heat": 5.6}, {"branch": 1, "at": "q = (1/9, 0, 0)", "equivalent_wavevectors": 6, "frequency_cm-1": 14, "speed_km_per_s": 2.3, "lifetime_ps": 120, "percent_of_heat": 5.0}, {"branch": 3, "at": "q = (0, 1/9, 1/3)", "equivalent_wavevectors": 6, "frequency_cm-1": 35, "speed_km_per_s": 3.9, "lifetime_ps": 27, "percent_of_heat": 2.9}, {"branch": 1, "at": "q = (1/9, 0, 1/3)", "equivalent_wavevectors": 6, "frequency_cm-1": 19, "speed_km_per_s": 2.2, "lifetime_ps": 82, "percent_of_heat": 2.8}, {"branch": 3, "at": "q = (1/9, 0, 1/3)", "equivalent_wavevectors": 6, "frequency_cm-1": 35, "speed_km_per_s": 3.9, "lifetime_ps": 26, "percent_of_heat": 2.8}, {"branch": 2, "at": "q = (1/9, 0, 1/3)", "equivalent_wavevectors": 6, "frequency_cm-1": 23, "speed_km_per_s": 2.6, "lifetime_ps": 51, "percent_of_heat": 2.4}, {"branch": 1, "at": "q = (0, 1/9, 1/3)", "equivalent_wavevectors": 6, "frequency_cm-1": 19, "speed_km_per_s": 2.2, "lifetime_ps": 70, "percent_of_heat": 2.4}], "heat_capacity_weighted_anharmonic_linewidth_percent_of_frequency": 3.0, "that_linewidth_without_four_phonon_scattering_percent": 2.0, "cubic_forces_at_classical_thermal_displacements_percent_of_harmonic": 27, "four_phonon_percent_of_heat_carrying_phonons_scattering": 16, "tunnelling_percent_of_conductivity": 5}, "structure": {"cell": {"a": 6.871, "c": 19.322}, "sites": [["Zn", "9b", 0.0058, 0.3153, 0], ["Al", "3a", 0, 0, 0.1646], ["Al", "3a", 0, 0, 0.501], ["Se", "3a", 0, 0, 0.29], ["Se", "3a", 0, 0, 0.6267], ["Se", "3a", 0, 0, 0.9476], ["Se", "9b", 0.0031, 0.3348, 0.1273]], "relaxed_in": "r²SCAN", "starting_structure": "a calculated one, made by putting other elements into a structure from the Materials Project or the Crystallography Open Database and relaxing it with the learned potential PET-OMat"}, "ground_state": {"method": "r²SCAN", "program": "dft", "energy_above_hull_meV_per_atom": 21, "magnetic_order": "none"}, "notes_on_the_results": {"notes": ["The conductivity would be 19% higher without four-phonon scattering, and 1% lower in the relaxation-time approximation.", "Our own correction for the longest sound waves, which phono3py's mesh samples poorly, gives 15% of the conductivity.", "The grains' walls are taken to scatter every phonon. The conductivity in grains includes 0.16 W/(m K) of tunnelling, which was calculated again with the walls' scattering added to the modes' widths. The values by axis within one grain include tunnelling.", "Tunnelling isn't calculated again for the mean values without four-phonon scattering and with one isotope of each element, but is held at 0.16 W/(m K).", "By the fitted force constants, the lowest optical mode at Γ is 61 cm⁻¹, moving the atoms mostly perpendicular to c, with 65% of its kinetic energy on Se (47% on Se4 and 12% on Se3) and 27% on Zn; and the lowest mode of the waves that double the cell, at q = (0, 0, 3/2), is 44 cm⁻¹, moving the atoms mostly perpendicular to c, with 52% of its kinetic energy on Se (20% on Se3 and 16% on Se2) and 48% on Zn. A mode can be low because its atoms are heavy, so these shares needn't show which atom is held most loosely.", "A separate calculation of its harmonic spectrum, by frozen waves, found no imaginary mode at its own wavevectors."]}, "run_times": {"this_property": ["Drawing of randomly displaced supercells: 1 s on 4 vCPUs (AMD EPYC).", "r²SCAN single point, 118 runs: from 9 s (33 atoms, 12 k-points) to 27 s (55 atoms, 12 k-points) on 16 vCPUs (AMD EPYC), summing to 32 min.", "r²SCAN single point, 14 runs (33 atoms, 9 k-points): 14 to 30 s each on 4 vCPUs, summing to 5.8 min.", "r²SCAN DFPT permittivity and Born charges with their ground state (11 atoms, 4×4×4 k-mesh, further k-points of its own for the field's response): 51 s on 16 vCPUs (AMD EPYC).", "phono3py and FourPhonon, phonon Boltzmann transport with three-phonon scattering and randomly sampled four-phonon processes, after a fit of force constants to given forces (11 atoms, 729 three-phonon q-points): 3.2 min on 16 vCPUs (Intel Xeon).", "Together these used 10 vCPU-hours."]}}